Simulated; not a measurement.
{"formula": "Sc2Ta", "space_group": "C2/m", "property": "Bader charges", "method": {"name": "r²SCAN, with Bader's analysis of the density", "program": "our DFT code", "known_error": "In our tests on over 100 crystals, our DFT code's and VASP's mean charges of an element differed by 0.01 e in the median, and by about 0.3 e at most, in perchlorates, where our DFT code's match a calculation with all the electrons."}, "notes": ["Sites are numbered by element in the order of the structure's list, and are given only where an element's atoms differ by 0.05 e or more.", "A Bader charge is not an oxidation state: in a salt it's usually smaller, and in an alloy it also counts how the atoms share the space.", "Our own script averages the atoms' charges, and gives any maximum of the density on a bond between two like atoms of a non-metal or metalloid to those atoms.", "Electrons between the atoms, as in an electride, count as an atom's unless the density has a maximum there.", "The values leave out spin–orbit coupling."], "structure": {"cell": {"a": 11.611, "b": 3.066, "c": 8.637, "beta": 121.8}, "sites": [["Sc", "4i", 0.1143, 0, 0.3439], ["Sc", "4i", 0.355, 0, 0.9765], ["Ta", "4i", 0.3816, 0, 0.3372]], "relaxed_in": "r²SCAN", "starting_structure": "a calculated one from the Open Quantum Materials Database"}, "values": {"mean_charges_e": {"Sc": 1.04, "Ta": -2.08}, "charges_of_unlike_sites_e": {"Sc1": 1.19, "Sc2": 0.89}, "mean_basin_volumes_Å3": {"Sc": 15.1, "Ta": 35.0}}, "ground_state": {"method": "r²SCAN", "program": "our DFT code", "energy_above_hull_meV_per_atom": 119, "magnetic_order": "none"}, "run_times": {"this_property": ["Our DFT code, r²SCAN single point with Bader charges (6 atoms, 735 k-points): 56 s on 4 vCPUs (Intel Xeon)."]}}